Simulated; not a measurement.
{"material": "amorphous Sb₄₂As₁₉Se₃₉", "nominal_atomic_percent": {"As": 19.0, "Sb": 42.0, "Se": 39.0}, "how_its_cells_were_made": "A learned potential (a NEP) cooled 6 melts of about 100 atoms (starting temperature 1200 K) at 0.7 K/ps, under 0.3 GPa, and another, PET-MAD, annealed them. VASP, in r²SCAN+rVV10 without spin, then relaxed each glass's atoms and volume at 0 K. The melts were cooled under a load, which was chosen to bring six trial glasses near their measured densities. So fast a quench leaves more disorder than a real glass has, and the composition may really crystallise or unmix.", "cells": 6, "density": {"method": "The volume that VASP's r²SCAN+rVV10 gave after the learned potential's quench.", "known_error": "It was about 4% under the measured density in 32 chalcogenide glasses and films.", "g_per_cm3": 5.37}, "thermal_conductivity": {"method": "Calculated by the harmonic theory of Allen and Feldman, in r²SCAN+rVV10 without spin, by our plane-wave PAW DFT code. That relaxed each cell's atoms again at its volume, to 0.003 eV/Å, and found its force constants by perturbation theory, at 300 eV and Γ. They were interpolated to 4×4×4 wavevectors, with the long-ranged forces of the Born charges. Those forces are left out in cells 1 and 5, and the levels there are smeared by 0.05 eV. A mode's diffusivity sums its couplings to the others by the heat flux, and we gave that sum's delta function a Gaussian's standard deviation of 0.33 to 0.35 meV, which is four spacings of the lower half of the modes. The modes have Bose–Einstein statistics, and the structure is frozen at every temperature. Anharmonicity, the long free paths of sound waves, any electrons' heat and a film's interfaces are left out.", "known_error": "It usually reads low, and it failed its check on changes. For about 35 chalcogenide glasses and films at room temperature, it gave a median of about 0.75 of the measured value, and 0.6 to 1.15 for eight in ten. Most bulk selenides read about 0.7, as did Ge₂Sb₂Te₅, the best-measured film, while one laboratory's films and two Te-rich glasses mostly read high. It followed the changes among bulk Ge–Ga–Se glasses, but among like tellurides it did worse than assuming none. Other temperatures are unchecked, and many such glasses soften or crystallise below 600 K.", "numerical_tests": "In tests on about ten chalcogenide cells, another k-point moved the value at 300 K by up to 4%, and the recommended 500 eV by about 1% at most. Leaving out the Born charges' forces lowered it by 2 to 6%. VASP's force constants, with our own sum, gave 7% more in one cell. Twice the atoms moved GeSe₂'s by −1 ± 3%.", "cautions": ["Some of these results are doubtful; see the notes after them."], "at_300_k_w_per_m_k": 0.169, "its_standard_error_over_the_cells": 0.005, "by_cell_at_300_k_w_per_m_k": {"1": 0.163, "2": 0.173, "3": 0.185, "4": 0.155, "5": 0.16, "6": 0.18}, "thermal_diffusivity_at_300_k_mm2_per_s": 0.126, "by_temperature_w_per_m_k": {"100 K": 0.153, "150 K": 0.163, "200 K": 0.166, "250 K": 0.168, "300 K": 0.169, "400 K": 0.17, "500 K": 0.171, "600 K": 0.171}, "notes_on_the_results": {"cautions": ["In cell 2, some interpolated modes away from Γ are imaginary, and are left out.", "Cell 5: Its response to a field was very uneven, or off by over 10% by the program's estimate, so it was run again without the field."]}}, "minimum_thermal_conductivity": {"method": "Cahill and Pohl's formula, for comparison, with the speeds of sound from Voigt's averages of VASP's r²SCAN+rVV10 elastic constants. For those a learned potential proposed how the ions follow a strain.", "known_error": "It reads high. For about 35 chalcogenides, the value at 300 K was a median 1.3 times the measured one, and 1.1 to 2.1 for eight in ten. Such cells' Young's moduli average about 14% under the measured ones, so the speeds are probably a little low.", "longitudinal_and_transverse_speeds_km_per_s": [2.43, 1.33], "at_300_k_w_per_m_k": 0.29, "at_high_temperature_w_per_m_k": 0.3}, "thermodynamics": {"method": "Our harmonic sums over the same r²SCAN+rVV10 modes of our DFT code, at constant volume.", "known_error": "They weren't checked against measurements. They leave out anharmonicity, expansion, the glass transition and the configurational entropy.", "heat_capacity_j_per_g_k": {"100 K": 0.198, "150 K": 0.227, "200 K": 0.24, "250 K": 0.247, "300 K": 0.25, "400 K": 0.254, "500 K": 0.256, "600 K": 0.257}, "vibrational_entropy_at_300_k_j_per_k_and_mole_of_atoms": 44.3, "zero_point_energy_mev_per_atom": 22.2}, "vibrations": {"method": "Our sums over the same harmonic r²SCAN+rVV10 modes and Allen–Feldman diffusivities of our DFT code, with the cells pooled. A participation ratio is 1 where all atoms share a mode's energy equally.", "known_error": "They weren't checked against measurements. In four cells of various glasses, VASP's wavenumbers agreed within about 5 cm⁻¹ (root mean square). So small a cell describes the lowest band poorly, and overstates a localised mode's participation ratio.", "columns": ["per cent of the modes", "their mean diffusivity in mm²/s", "per cent of the conductivity at 300 K", "their mean participation ratio at Γ", "per cent of the infrared intensity at Γ, by the Born charges of cells 2, 3, 4 and 6"], "by_wavenumber_per_cm": {"0 to 20": [2.3, 0.549, 10.5, 0.39, 0.5], "20 to 40": [9.4, 0.3, 23.0, 0.49, 2.4], "40 to 60": [12.6, 0.21, 21.7, 0.49, 4.7], "60 to 80": [13.3, 0.155, 16.8, 0.45, 7.2], "80 to 100": [11.3, 0.121, 11.0, 0.42, 8.9], "100 to 120": [6.7, 0.07, 3.8, 0.28, 8.7], "120 to 140": [3.3, 0.033, 0.9, 0.1, 7.3], "140 to 160": [5.4, 0.029, 1.2, 0.12, 11.8], "160 to 180": [8.1, 0.048, 3.0, 0.19, 19.0], "180 to 200": [11.8, 0.052, 4.7, 0.25, 16.2], "200 to 220": [10.4, 0.039, 3.1, 0.21, 9.3], "220 to 240": [3.8, 0.011, 0.3, 0.07, 2.9], "240 to 260": [1.5, 0.001, 0.0, 0.03, 1.0], "260 to 280": [0.2, 0.0, 0.0, 0.02, 0.0], "280 to 300": [0.1, 0.0, 0.0, 0.03, 0.0]}}, "dielectric_response": {"method": "Perturbation theory in r²SCAN+rVV10 by our DFT code, on one shifted k-point, with the ions' part from the harmonic modes at Γ. One soft mode can dominate that part in a cell, so these are medians over cells 2, 3, 4 and 6.", "known_error": "These weren't checked against measurements, and defect levels in a quenched cell's gap can inflate them. In 99 chalcogenide cells the electronic constant was a median 6% above that of a method in VASP, and the static one 9%. In cells 2, 3, 4 and 6, the program warned that the k-points may be too few for this response.", "electronic_dielectric_constant": 14.7, "static_dielectric_constant": 30.1, "mean_born_charges_e": {"As": -0.3, "Sb": 2.32, "Se": -2.38}}, "run_times": ["r²SCAN+rVV10 relaxation, perturbation theory and Allen–Feldman sums in our DFT code, 2 runs (98 atoms): 864 to 959 s each on 16 vCPUs (AMD EPYC).", "r²SCAN+rVV10 relaxation, perturbation theory with a field and Allen–Feldman sums in our DFT code, 5 runs (98 to 102 atoms): 975 to 1,241 s each on 16 vCPUs (AMD EPYC)."]}